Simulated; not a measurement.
{"pair": "P–Sc", "atomic_numbers": [15, 21], "series": ["Short-range repulsion between P and another atom", "Short-range repulsion between Sc and another atom"], "about": "The energy of two neutral atoms as they're pushed together, over that of the separate atoms in the same method. It sets how an ion scatters and slows in plasma etching, sputtering and implantation. Each value is that of the lowest electronic state found with the nuclei at rest. A real collision can be too fast to stay in that state, and can eject electrons, and in a solid the neighbours change the last few eV.", "method": "All-electron calculations in PySCF, spin-unrestricted, with scalar relativity (spin-free X2C), Gaussian nuclei, density fitting and no spin–orbit coupling. The basis is Dyall's uncontracted all-electron triple-zeta one, to which we added even-tempered diffuse functions, and d and f functions in its gaps. It has no counterpoise correction. Of the functionals, r²SCAN is the main one, and only ωB97M-V has a term for dispersion.", "search": "At each distance r²SCAN searched the spins and the numbers of filled σ, π, δ and φ orbitals, in the like double-zeta basis, with real orbitals and the symmetry C2v. It moved one electron at a time, tried the neighbouring distances' configurations and orbitals, and tried opposite spins on the two atoms. The other methods ranked up to twelve of its configurations within 2 eV of its lowest, in that basis. Its own lowest few and each of theirs were then run in the triple-zeta basis, where each method gives its lowest. They all start from r²SCAN's orbitals, so they can miss a state that it puts higher or lacks, as where Hartree–Fock would part the two spins further, or slide into another of the same symmetry. No solution's stability was tested, so one may be a saddle point, and too high. For each free atom, up to eight within 2 eV were run in every method. A d-block atom was also run from every high-spin filling of its s and d orbitals, and of their hybrids. Under about 100 eV, Hartree–Fock then made a like search of its own for the pair, and gives the lower of its two results. MP2 and CCSD(T) weren't run on that search's states.", "correlated_methods": "CCSD(T) is unrestricted MP2 in the triple-zeta basis, plus the difference between CCSD(T) and MP2 in the double-zeta one, without its highest empty orbitals. For the pair it's the lowest over the configurations that are lowest in r²SCAN, ωB97M-V or MP2. A run with an amplitude over 0.6 has broken down, and isn't counted, for the pair or for an atom. CCSD(T) also needs the same Hartree–Fock determinant in both bases. So under 100 eV it isn't given where a jump in the difference between their MP2 correlation energies suggests otherwise, as at about 0.2% of points. MP2 and CCSD(T) correlate all 36 electrons.", "formulas": "ZBL, Kr–C and Molière aren't calculations of this pair. They're the general screened Coulomb formulas that simulators of sputtering and implantation use, with the last two on Firsov's screening length, as in SDTrimSP's manual (Mutzke et al., report IPP 2019-02).", "numerical_checks": "A sample of 89 pairs was searched again, about twice as widely. Atoms with open d shells are the hardest to search, and there is one such atom in 39 of those pairs, and two in 14. Of the sample's 1845 distances, the second search was over 0.05 eV lower at 5 (at worst by 0.08 eV, for Mg–La at 2.2 Å, or 4% of its energy of 2.11 eV), and the first at 4 (at worst by 0.12 eV, for Br–Zr at 2 Å, or 7.1% of its energy of -1.67 eV). At 24 test geometries of 12 pairs, a much finer grid, exact integrals on the same density, and dropping fewer nearly dependent functions each moved r²SCAN's repulsion by at most 0.004 eV, and at most 0.7%.", "lab_check": "This sort of pair hasn't been checked against measurements, which we have only for pairs of noble gases. Pairs of noble gases missed our check against 26 curves of 14 pairs, which were fitted to the scattering of fast beams between 1954 and 1974, and mostly come from one review (Leonas, Sov. Phys. Usp. 15, 266 (1973)). At the middles of those curves, from 0.4 to 78 eV, r²SCAN's closest approach is off by a mean 5.4% (the mark was 5%, the signed mean is +3.7% and the worst 13%), CCSD(T)'s by 5.4% and the ZBL formula's by 9.7%. In its changes between pairs, of a mean 0.61 Å, r²SCAN is off by 21% (the mark was a third), with the right sign in 219 of the 222 over 0.1 Å.", "doubts": ["Some of these results are doubtful; see the notes after them."], "free_atoms_in_r²SCAN": {"P": {"spin": 3, "highest_filled_level_eV": -6.68}, "Sc": {"spin": 1, "highest_filled_level_eV": -3.69}}, "energies_eV": [{"distance_Å": 0.15, "r²SCAN": 10955.8, "LDA": 10939.2, "PBE0": 10954.1, "ωB97M-V": 10958.7, "Hartree–Fock": 10967.0, "MP2": 10957.4, "CCSD(T)": 10958.7, "ZBL": 10689.2, "Kr–C": 10930.7, "Molière": 10481.1}, {"distance_Å": 0.2, "r²SCAN": 6278.2, "LDA": 6263.7, "PBE0": 6276.4, "ωB97M-V": 6280.2, "Hartree–Fock": 6286.6, "MP2": 6278.3, "CCSD(T)": 6279.5, "ZBL": 6169.3, "Kr–C": 6377.9, "Molière": 6153.2}, {"distance_Å": 0.25, "r²SCAN": 3989.1, "LDA": 3975.6, "PBE0": 3987.3, "ωB97M-V": 3990.9, "Hartree–Fock": 3997.2, "MP2": 3989.4, "CCSD(T)": 3990.4, "ZBL": 3865.5, "Kr–C": 4056.9, "Molière": 3967.3}, {"distance_Å": 0.3, "r²SCAN": 2742.9, "LDA": 2730.5, "PBE0": 2742.3, "ωB97M-V": 2744.9, "Hartree–Fock": 2753.3, "MP2": 2745.2, "CCSD(T)": 2746.5, "ZBL": 2559.2, "Kr–C": 2728.8, "Molière": 2726.8}, {"distance_Å": 0.35, "r²SCAN": 1884.6, "LDA": 1874.7, "PBE0": 1883.7, "ωB97M-V": 1886.0, "Hartree–Fock": 1893.0, "MP2": 1885.5, "CCSD(T)": 1886.9, "ZBL": 1764.7, "Kr–C": 1909.0, "Molière": 1961.9}, {"distance_Å": 0.4, "r²SCAN": 1326.1, "LDA": 1318.1, "PBE0": 1325.6, "ωB97M-V": 1327.4, "Hartree–Fock": 1333.0, "MP2": 1326.5, "CCSD(T)": 1327.7, "ZBL": 1256.1, "Kr–C": 1375.4, "Molière": 1459.6}, {"distance_Å": 0.45, "r²SCAN": 962.4, "LDA": 955.7, "PBE0": 962.1, "ωB97M-V": 963.6, "Hartree–Fock": 968.6, "MP2": 962.6, "CCSD(T)": 963.7, "ZBL": 917.3, "Kr–C": 1014.2, "Molière": 1113.3}, {"distance_Å": 0.5, "r²SCAN": 719.7, "LDA": 713.7, "PBE0": 719.5, "ωB97M-V": 720.7, "Hartree–Fock": 725.5, "MP2": 719.9, "CCSD(T)": 720.9, "ZBL": 684.2, "Kr–C": 762.3, "Molière": 865.2}, {"distance_Å": 0.6, "r²SCAN": 435.0, "LDA": 429.5, "PBE0": 434.8, "ωB97M-V": 435.7, "Hartree–Fock": 440.4, "MP2": 435.4, "CCSD(T)": 436.1, "ZBL": 400.3, "Kr–C": 450.8, "Molière": 544.1}, {"distance_Å": 0.7, "r²SCAN": 284.2, "LDA": 279.5, "PBE0": 284.2, "ωB97M-V": 285.0, "Hartree–Fock": 289.5, "MP2": 285.7, "CCSD(T)": 286.3, "ZBL": 246.6, "Kr–C": 279.9, "Molière": 355.0}, {"distance_Å": 0.8, "r²SCAN": 187.6, "LDA": 184.3, "PBE0": 187.7, "ωB97M-V": 188.8, "Hartree–Fock": 191.6, "MP2": 188.7, "CCSD(T)": 189.2, "ZBL": 157.9, "Kr–C": 180.4, "Molière": 237.4}, {"distance_Å": 0.9, "r²SCAN": 119.5, "LDA": 116.0, "PBE0": 119.6, "ωB97M-V": 120.3, "Hartree–Fock": 126.0, "MP2": 119.6, "CCSD(T)": 120.8, "ZBL": 104.1, "Kr–C": 119.8, "Molière": 161.5}, {"distance_Å": 1.0, "r²SCAN": 74.49, "LDA": 71.76, "PBE0": 74.84, "ωB97M-V": 75.44, "Hartree–Fock": 80.52, "MP2": 75.17, "CCSD(T)": 76.05, "ZBL": 70.27, "Kr–C": 81.43, "Molière": 111.4}, {"distance_Å": 1.1, "r²SCAN": 46.44, "LDA": 44.13, "PBE0": 46.87, "ωB97M-V": 47.34, "Hartree–Fock": 52.09, "MP2": 47.25, "CCSD(T)": 47.99, "ZBL": 48.39, "Kr–C": 56.39, "Molière": 77.59}, {"distance_Å": 1.2, "r²SCAN": 29.42, "LDA": 27.0, "PBE0": 29.77, "ωB97M-V": 29.81, "Hartree–Fock": 34.69, "MP2": 29.85, "CCSD(T)": 30.51, "ZBL": 33.89, "Kr–C": 39.64, "Molière": 54.52}, {"distance_Å": 1.3, "r²SCAN": 18.87, "LDA": 16.53, "PBE0": 19.01, "ωB97M-V": 19.1, "Hartree–Fock": 23.15, "MP2": 19.5, "CCSD(T)": 19.71, "ZBL": 24.09, "Kr–C": 28.2, "Molière": 38.58}, {"distance_Å": 1.4, "r²SCAN": 11.56, "LDA": 9.843, "PBE0": 11.79, "ωB97M-V": 12.14, "Hartree–Fock": 15.61, "MP2": 12.29, "CCSD(T)": 12.74, "ZBL": 17.36, "Kr–C": 20.26, "Molière": 27.46}, {"distance_Å": 1.5, "r²SCAN": 6.661, "LDA": 5.097, "PBE0": 6.911, "ωB97M-V": 7.288, "Hartree–Fock": 10.57, "MP2": 7.44, "CCSD(T)": 7.826, "ZBL": 12.67, "Kr–C": 14.66, "Molière": 19.65}, {"distance_Å": 1.6, "r²SCAN": 3.292, "LDA": 1.793, "PBE0": 3.569, "ωB97M-V": 3.897, "Hartree–Fock": 7.084, "MP2": 4.079, "CCSD(T)": 4.434, "ZBL": 9.356, "Kr–C": 10.69, "Molière": 14.12}, {"distance_Å": 1.8, "r²SCAN": -1.087, "LDA": -2.45, "PBE0": -0.714, "ωB97M-V": -0.413, "Hartree–Fock": 2.927, "MP2": -0.727, "CCSD(T)": -0.054, "ZBL": 5.264, "Kr–C": 5.764, "Molière": 7.377}, {"distance_Å": 2.0, "r²SCAN": -2.838, "LDA": -4.103, "PBE0": -2.449, "ωB97M-V": -2.104, "Hartree–Fock": 0.933, "MP2": -2.534, "CCSD(T)": -1.927, "ZBL": 3.074, "Kr–C": 3.158, "Molière": 3.902}], "closest_approach": {"about": "The turning point of a head-on collision with that energy in the centre-of-mass frame, by interpolating each method's energies.", "values": [{"energy_eV": 1, "distance_Å": {"r²SCAN": 1.685, "LDA": 1.628, "PBE0": 1.7, "ωB97M-V": 1.714, "Hartree–Fock": 1.989, "MP2": 1.707, "CCSD(T)": 1.736, "ZBL": 2.459, "Kr–C": 2.393, "Molière": 2.438}, "formulas'_errors_in_%_of_r²SCAN's_distance": {"ZBL": 45.9, "Kr–C": 42.0, "Molière": 44.7}, "of_the_methods_but_Hartree–Fock": {"spread_in_%_of_r²SCAN's_distance": 6.4, "against_ZBL": "all stop the atoms closer together"}}, {"energy_eV": 3, "distance_Å": {"r²SCAN": 1.61, "LDA": 1.56, "PBE0": 1.62, "ωB97M-V": 1.631, "Hartree–Fock": 1.795, "MP2": 1.635, "CCSD(T)": 1.65, "ZBL": 2.009, "Kr–C": 2.017, "Molière": 2.083}, "formulas'_errors_in_%_of_r²SCAN's_distance": {"ZBL": 24.8, "Kr–C": 25.3, "Molière": 29.4}, "of_the_methods_but_Hartree–Fock": {"spread_in_%_of_r²SCAN's_distance": 5.6, "against_ZBL": "all stop the atoms closer together"}}, {"energy_eV": 10, "distance_Å": {"r²SCAN": 1.428, "LDA": 1.397, "PBE0": 1.432, "ωB97M-V": 1.44, "Hartree–Fock": 1.514, "MP2": 1.443, "CCSD(T)": 1.451, "ZBL": 1.578, "Kr–C": 1.621, "Molière": 1.706}, "formulas'_errors_in_%_of_r²SCAN's_distance": {"ZBL": 10.5, "Kr–C": 13.5, "Molière": 19.5}, "of_the_methods_but_Hartree–Fock": {"spread_in_%_of_r²SCAN's_distance": 3.8, "against_ZBL": "all stop the atoms closer together"}}, {"energy_eV": 30, "distance_Å": {"r²SCAN": 1.196, "LDA": 1.178, "PBE0": 1.198, "ωB97M-V": 1.199, "Hartree–Fock": 1.236, "MP2": 1.199, "CCSD(T)": 1.204, "ZBL": 1.235, "Kr–C": 1.282, "Molière": 1.374}, "formulas'_errors_in_%_of_r²SCAN's_distance": {"ZBL": 3.3, "Kr–C": 7.2, "Molière": 14.9}, "of_the_methods_but_Hartree–Fock": {"spread_in_%_of_r²SCAN's_distance": 2.1, "against_ZBL": "all stop the atoms closer together"}}, {"energy_eV": 100, "distance_Å": {"r²SCAN": 0.938, "LDA": 0.931, "PBE0": 0.938, "ωB97M-V": 0.94, "Hartree–Fock": 0.952, "MP2": 0.939, "CCSD(T)": 0.941, "ZBL": 0.91, "Kr–C": 0.946, "Molière": 1.03}, "formulas'_errors_in_%_of_r²SCAN's_distance": {"ZBL": -3.0, "Kr–C": 0.9, "Molière": 9.8}, "of_the_methods_but_Hartree–Fock": {"spread_in_%_of_r²SCAN's_distance": 1.0, "against_ZBL": "all stop the atoms farther apart"}}, {"energy_eV": 300, "distance_Å": {"r²SCAN": 0.687, "LDA": 0.683, "PBE0": 0.687, "ωB97M-V": 0.688, "Hartree–Fock": 0.691, "MP2": 0.688, "CCSD(T)": 0.689, "ZBL": 0.658, "Kr–C": 0.685, "Molière": 0.741}, "formulas'_errors_in_%_of_r²SCAN's_distance": {"ZBL": -4.2, "Kr–C": -0.3, "Molière": 7.9}, "of_the_methods_but_Hartree–Fock": {"spread_in_%_of_r²SCAN's_distance": 0.8, "against_ZBL": "all stop the atoms farther apart"}}, {"energy_eV": 1000, "distance_Å": {"r²SCAN": 0.4438, "LDA": 0.4426, "PBE0": 0.4437, "ωB97M-V": 0.444, "Hartree–Fock": 0.4448, "MP2": 0.4438, "CCSD(T)": 0.444, "ZBL": 0.4359, "Kr–C": 0.4524, "Molière": 0.4709}, "formulas'_errors_in_%_of_r²SCAN's_distance": {"ZBL": -1.8, "Kr–C": 1.9, "Molière": 6.1}, "of_the_methods_but_Hartree–Fock": {"spread_in_%_of_r²SCAN's_distance": 0.3, "against_ZBL": "all stop the atoms farther apart"}}, {"energy_eV": 3000, "distance_Å": {"r²SCAN": 0.2878, "LDA": 0.2872, "PBE0": 0.2878, "ωB97M-V": 0.2879, "Hartree–Fock": 0.2883, "MP2": 0.2879, "CCSD(T)": 0.288, "ZBL": 0.2801, "Kr–C": 0.2875, "Molière": 0.2866}, "formulas'_errors_in_%_of_r²SCAN's_distance": {"ZBL": -2.7, "Kr–C": -0.1, "Molière": -0.4}, "of_the_methods_but_Hartree–Fock": {"spread_in_%_of_r²SCAN's_distance": 0.3, "against_ZBL": "all stop the atoms farther apart"}}]}, "momentum_transfer_cross_section": {"about": "The classical scattering integral of 1 − cos θ over the impact area, at that energy in the centre-of-mass frame, by our own quadrature. A calculated curve counts only where it's positive, so the pair's attraction is left out. The nuclear stopping is the energy that the moving atom loses to one at rest, integrated over the impact area, and so is that area times half its loss in a head-on collision. It's for the elements' mean masses, and leaves out electronic stopping.", "values": [{"energy_eV": 100, "area_Å²": {"r²SCAN": 3.25, "LDA": 3.2, "PBE0": 3.26, "ωB97M-V": 3.26, "MP2": 3.26, "CCSD(T)": 3.28, "ZBL": 3.16, "Kr–C": 3.42, "Molière": 4.02}, "formulas'_errors_in_%_of_r²SCAN's_area": {"ZBL": -2.7, "Kr–C": 5.3, "Molière": 23.8}, "nuclear_stopping": {"P on Sc": {"energy_in_the_laboratory_eV": 169, "eV_Å²": {"r²SCAN": 265.0, "ZBL": 258.0}}, "Sc on P": {"energy_in_the_laboratory_eV": 245, "eV_Å²": {"r²SCAN": 385.0, "ZBL": 374.0}}}}, {"energy_eV": 300, "area_Å²": {"r²SCAN": 1.9, "LDA": 1.88, "PBE0": 1.9, "ωB97M-V": 1.91, "MP2": 1.91, "CCSD(T)": 1.91, "ZBL": 1.72, "Kr–C": 1.86, "Molière": 2.21}, "formulas'_errors_in_%_of_r²SCAN's_area": {"ZBL": -9.6, "Kr–C": -2.1, "Molière": 16.0}, "nuclear_stopping": {"P on Sc": {"energy_in_the_laboratory_eV": 507, "eV_Å²": {"r²SCAN": 466.0, "ZBL": 421.0}}, "Sc on P": {"energy_in_the_laboratory_eV": 735, "eV_Å²": {"r²SCAN": 676.0, "ZBL": 611.0}}}}, {"energy_eV": 1000, "area_Å²": {"r²SCAN": 0.839, "LDA": 0.834, "PBE0": 0.839, "ωB97M-V": 0.84, "MP2": 0.84, "CCSD(T)": 0.84, "ZBL": 0.794, "Kr–C": 0.858, "Molière": 0.97}, "formulas'_errors_in_%_of_r²SCAN's_area": {"ZBL": -5.4, "Kr–C": 2.3, "Molière": 15.6}, "nuclear_stopping": {"P on Sc": {"energy_in_the_laboratory_eV": 1689, "eV_Å²": {"r²SCAN": 685.0, "ZBL": 648.0}}, "Sc on P": {"energy_in_the_laboratory_eV": 2451, "eV_Å²": {"r²SCAN": 994.0, "ZBL": 940.0}}}}, {"energy_eV": 3000, "area_Å²": {"r²SCAN": 0.369, "LDA": 0.367, "PBE0": 0.368, "ωB97M-V": 0.369, "MP2": 0.369, "CCSD(T)": 0.369, "ZBL": 0.35, "Kr–C": 0.373, "Molière": 0.388}, "formulas'_errors_in_%_of_r²SCAN's_area": {"ZBL": -5.1, "Kr–C": 1.3, "Molière": 5.3}, "nuclear_stopping": {"P on Sc": {"energy_in_the_laboratory_eV": 5067, "eV_Å²": {"r²SCAN": 902.0, "ZBL": 856.0}}, "Sc on P": {"energy_in_the_laboratory_eV": 7354, "eV_Å²": {"r²SCAN": 1310.0, "ZBL": 1240.0}}}}]}, "electronic_states": {"about": "In r²SCAN. The screening is the energy as a share of the bare nuclei's repulsion. The spin is the excess of electrons with one spin over those with the other, or 2S. Where S² is well over S(S + 1), the determinant mixes several spin states, and its spin needn't be the true ground state's. Other methods' spins are given where their lowest configuration's differs. A dipole is positive if the second atom's end is. The next configuration's energy is over the lowest's, and is given only where one that was run lies within 1 eV. It has to differ in its numbers of σ, π, δ or φ electrons, or of doubly filled orbitals.", "values": [{"distance_Å": 0.15, "screening": 0.362, "electrons": "18 σ, 14 π, 4 δ", "spin": 2, "S²": 2.02, "highest_filled_level_eV": -5.29, "dipole_D": -1.76, "next_configuration_eV": 0.51, "starts_tried": 10}, {"distance_Å": 0.2, "screening": 0.277, "electrons": "18 σ, 14 π, 4 δ", "spin": 2, "S²": 2.03, "highest_filled_level_eV": -4.8, "dipole_D": -1.75, "next_configuration_eV": 0.46, "starts_tried": 16}, {"distance_Å": 0.25, "screening": 0.22, "electrons": "17 σ, 15 π, 4 δ", "spin": 2, "S²": 2.02, "highest_filled_level_eV": -3.72, "dipole_D": 1.77, "spin_in_other_methods": {"Hartree–Fock": 4}, "next_configuration_eV": 0.25, "starts_tried": 19}, {"distance_Å": 0.3, "screening": 0.181, "electrons": "18 σ, 14 π, 4 δ", "spin": 2, "S²": 2.02, "highest_filled_level_eV": -3.49, "dipole_D": 3.32, "spin_in_other_methods": {"PBE0": 4, "Hartree–Fock": 4, "MP2": 4}, "next_configuration_eV": 0.48, "starts_tried": 18}, {"distance_Å": 0.35, "screening": 0.145, "electrons": "18 σ, 14 π, 4 δ", "spin": 2, "S²": 2.0, "highest_filled_level_eV": -2.52, "dipole_D": 5.39, "next_configuration_eV": 0.79, "starts_tried": 12}, {"distance_Å": 0.4, "screening": 0.117, "electrons": "18 σ, 14 π, 4 δ", "spin": 2, "S²": 2.0, "highest_filled_level_eV": -2.76, "dipole_D": 5.32, "starts_tried": 11}, {"distance_Å": 0.45, "screening": 0.0955, "electrons": "18 σ, 14 π, 4 δ", "spin": 2, "S²": 2.01, "highest_filled_level_eV": -3.19, "dipole_D": 5.33, "starts_tried": 11}, {"distance_Å": 0.5, "screening": 0.0793, "electrons": "18 σ, 14 π, 4 δ", "spin": 2, "S²": 2.01, "highest_filled_level_eV": -3.6, "dipole_D": 5.47, "starts_tried": 11}, {"distance_Å": 0.6, "screening": 0.0575, "electrons": "18 σ, 14 π, 4 δ", "spin": 2, "S²": 2.01, "highest_filled_level_eV": -4.17, "dipole_D": 5.11, "starts_tried": 15}, {"distance_Å": 0.7, "screening": 0.0439, "electrons": "18 σ, 14 π, 4 δ", "spin": 2, "S²": 2.01, "highest_filled_level_eV": -3.83, "dipole_D": 3.13, "spin_in_other_methods": {"Hartree–Fock": 6, "MP2": 4, "CCSD(T)": 4}, "next_configuration_eV": 0.21, "starts_tried": 22}, {"distance_Å": 0.8, "screening": 0.0331, "electrons": "18 σ, 16 π, 2 δ", "spin": 6, "S²": 12.04, "highest_filled_level_eV": -4.56, "dipole_D": 2.99, "spin_in_other_methods": {"LDA": 2}, "next_configuration_eV": 0.26, "starts_tried": 25}, {"distance_Å": 0.9, "screening": 0.0237, "electrons": "18 σ, 16 π, 2 δ", "spin": 2, "S²": 2.03, "highest_filled_level_eV": -2.93, "dipole_D": 2.43, "next_configuration_eV": 0.64, "starts_tried": 21}, {"distance_Å": 1.0, "screening": 0.0164, "electrons": "19 σ, 16 π, 1 δ", "spin": 2, "S²": 2.0, "highest_filled_level_eV": -3.15, "dipole_D": 2.21, "next_configuration_eV": 0.54, "starts_tried": 19}, {"distance_Å": 1.1, "screening": 0.0113, "electrons": "19 σ, 16 π, 1 δ", "spin": 2, "S²": 2.0, "highest_filled_level_eV": -3.0, "dipole_D": 2.44, "spin_in_other_methods": {"ωB97M-V": 0, "CCSD(T)": 0}, "next_configuration_eV": 0.78, "starts_tried": 15}, {"distance_Å": 1.2, "screening": 0.00778, "electrons": "19 σ, 16 π, 1 δ", "spin": 2, "S²": 2.0, "highest_filled_level_eV": -2.6, "dipole_D": 2.49, "spin_in_other_methods": {"LDA": 0, "PBE0": 0, "ωB97M-V": 0, "MP2": 0, "CCSD(T)": 0}, "next_configuration_eV": 0.26, "starts_tried": 16}, {"distance_Å": 1.3, "screening": 0.00541, "electrons": "20 σ, 16 π", "spin": 2, "S²": 2.0, "highest_filled_level_eV": -3.08, "dipole_D": -0.85, "spin_in_other_methods": {"LDA": 0, "PBE0": 0, "ωB97M-V": 0, "CCSD(T)": 0}, "next_configuration_eV": 0.02, "starts_tried": 13}, {"distance_Å": 1.4, "screening": 0.00357, "electrons": "20 σ, 16 π", "spin": 2, "S²": 2.0, "highest_filled_level_eV": -3.54, "dipole_D": 0.61, "starts_tried": 13}, {"distance_Å": 1.5, "screening": 0.0022, "electrons": "20 σ, 16 π", "spin": 2, "S²": 2.01, "highest_filled_level_eV": -3.67, "dipole_D": 1.67, "starts_tried": 13}, {"distance_Å": 1.6, "screening": 0.00116, "electrons": "20 σ, 16 π", "spin": 0, "S²": 0.5, "highest_filled_level_eV": -3.59, "dipole_D": 2.5, "spin_in_other_methods": {"PBE0": 2, "Hartree–Fock": 2, "MP2": 2, "CCSD(T)": 2}, "next_configuration_eV": 0.01, "starts_tried": 15}, {"distance_Å": 1.8, "screening": -0.000431, "electrons": "20 σ, 16 π", "spin": 0, "S²": 0.0, "highest_filled_level_eV": -4.0, "dipole_D": 5.28, "spin_in_other_methods": {"Hartree–Fock": 2}, "next_configuration_eV": 0.52, "starts_tried": 14}, {"distance_Å": 2.0, "screening": -0.00125, "electrons": "20 σ, 16 π", "spin": 0, "S²": 0.0, "highest_filled_level_eV": -4.4, "dipole_D": 6.44, "next_configuration_eV": 0.71, "starts_tried": 15}]}, "convergence_with_the_basis": [{"distance_Å": 0.3, "r²SCAN_eV": {"double_zeta": 2770.5, "triple_zeta": 2742.9, "quadruple_zeta": 2741.4}, "triple_over_quadruple_in_%": 0.1}, {"distance_Å": 0.7, "r²SCAN_eV": {"double_zeta": 289.6, "triple_zeta": 284.2, "quadruple_zeta": 283.8}, "triple_over_quadruple_in_%": 0.1}, {"distance_Å": 1.2, "r²SCAN_eV": {"double_zeta": 30.38, "triple_zeta": 29.42, "quadruple_zeta": 29.35}, "triple_over_quadruple_in_%": 0.3}, {"distance_Å": 1.6, "r²SCAN_eV": {"double_zeta": 3.487, "triple_zeta": 3.292, "quadruple_zeta": 3.278}, "triple_over_quadruple_in_%": 0.4}], "against_VASP": {"about": "How close VASP's PAW files can come. These are other runs than those above: r²SCAN without spin and with Fermi smearing of 0.3 eV, for the pair and its atoms, so that both codes treat spin and occupations alike. The values are free energies. VASP had its PBE-made files, a cubic box of 11 Å and the stated cutoff. Its error is against PySCF with all electrons, and includes those of its frozen cores, its overlapping spheres, its cutoff and its box, and that of PySCF's basis. The box's reached 3.5% in tests with Cs, at 3 eV. VASP's error is given as a percentage only where the all-electron repulsion is over 3 eV. A null is a run that didn't converge or finish, as VASP's may not where its spheres overlap far.", "values": [{"distance_Å": 0.7, "all_electrons_eV": 283.1, "VASP_eV": {"P and Sc at 400 eV": 59.21, "P and Sc_sv at 400 eV": 184.5, "P_h and Sc_sv_GW at 900 eV": 251.7}, "error_in_%": {"P and Sc at 400 eV": -79.1, "P and Sc_sv at 400 eV": -34.8, "P_h and Sc_sv_GW at 900 eV": -11.1}}, {"distance_Å": 0.8, "all_electrons_eV": 187.3, "VASP_eV": {"P and Sc at 400 eV": 45.01, "P and Sc_sv at 400 eV": 119.3, "P_h and Sc_sv_GW at 900 eV": 167.0}, "error_in_%": {"P and Sc at 400 eV": -76.0, "P and Sc_sv at 400 eV": -36.3, "P_h and Sc_sv_GW at 900 eV": -10.8}}, {"distance_Å": 0.9, "all_electrons_eV": 118.4, "VASP_eV": {"P and Sc at 400 eV": 35.87, "P and Sc_sv at 400 eV": 78.9, "P_h and Sc_sv_GW at 900 eV": 108.1}, "error_in_%": {"P and Sc at 400 eV": -69.7, "P and Sc_sv at 400 eV": -33.3, "P_h and Sc_sv_GW at 900 eV": -8.6}}, {"distance_Å": 1.0, "all_electrons_eV": 73.39, "VASP_eV": {"P and Sc at 400 eV": 29.01, "P and Sc_sv at 400 eV": 53.12, "P_h and Sc_sv_GW at 900 eV": 69.11}, "error_in_%": {"P and Sc at 400 eV": -60.5, "P and Sc_sv at 400 eV": -27.6, "P_h and Sc_sv_GW at 900 eV": -5.8}}, {"distance_Å": 1.1, "all_electrons_eV": 45.37, "VASP_eV": {"P and Sc at 400 eV": 23.26, "P and Sc_sv at 400 eV": 36.03, "P_h and Sc_sv_GW at 900 eV": 43.79}, "error_in_%": {"P and Sc at 400 eV": -48.7, "P and Sc_sv at 400 eV": -20.6, "P_h and Sc_sv_GW at 900 eV": -3.5}}, {"distance_Å": 1.2, "all_electrons_eV": 28.16, "VASP_eV": {"P and Sc at 400 eV": 18.37, "P and Sc_sv at 400 eV": 24.37, "P_h and Sc_sv_GW at 900 eV": 27.61}, "error_in_%": {"P and Sc at 400 eV": -34.8, "P and Sc_sv at 400 eV": -13.5, "P_h and Sc_sv_GW at 900 eV": -2.0}}, {"distance_Å": 1.3, "all_electrons_eV": 17.53, "VASP_eV": {"P and Sc at 400 eV": 14.18, "P and Sc_sv at 400 eV": 16.25, "P_h and Sc_sv_GW at 900 eV": 17.32}, "error_in_%": {"P and Sc at 400 eV": -19.1, "P and Sc_sv at 400 eV": -7.3, "P_h and Sc_sv_GW at 900 eV": -1.2}}, {"distance_Å": 1.4, "all_electrons_eV": 10.61, "VASP_eV": {"P and Sc at 400 eV": 10.38, "P and Sc_sv at 400 eV": 10.38, "P_h and Sc_sv_GW at 900 eV": 10.52}, "error_in_%": {"P and Sc at 400 eV": -2.2, "P and Sc_sv at 400 eV": -2.2, "P_h and Sc_sv_GW at 900 eV": -0.9}}, {"distance_Å": 1.5, "all_electrons_eV": 5.633, "VASP_eV": {"P and Sc at 400 eV": 6.507, "P and Sc_sv at 400 eV": 5.764, "P_h and Sc_sv_GW at 900 eV": 5.592}, "error_in_%": {"P and Sc at 400 eV": 15.5, "P and Sc_sv at 400 eV": 2.3, "P_h and Sc_sv_GW at 900 eV": -0.7}}, {"distance_Å": 1.6, "all_electrons_eV": 1.983, "VASP_eV": {"P and Sc at 400 eV": 2.849, "P and Sc_sv at 400 eV": 2.163, "P_h and Sc_sv_GW at 900 eV": 1.966}}, {"distance_Å": 1.8, "all_electrons_eV": -2.345, "VASP_eV": {"P and Sc at 400 eV": -2.05, "P and Sc_sv at 400 eV": -2.247, "P_h and Sc_sv_GW at 900 eV": -2.34}}, {"distance_Å": 2.0, "all_electrons_eV": -4.103, "VASP_eV": {"P and Sc at 400 eV": -4.078, "P and Sc_sv at 400 eV": -4.046, "P_h and Sc_sv_GW at 900 eV": -4.09}}]}, "notes_on_the_results": {"doubts": ["At 0.3, 1.3 Å a coupled-cluster amplitude is over 0.25, so one determinant describes the pair poorly, and MP2 and CCSD(T) are less sure there."]}, "run_times": ["a free atom's levels in PySCF, in r²SCAN and then Hartree–Fock, to choose its frozen core, 2 runs (1 atoms): 3 to 15 s each on 16 vCPUs (AMD EPYC).", "all-electron runs of a free atom in PySCF: a search of its configurations in r²SCAN, and then LDA, PBE0, ωB97M-V, Hartree–Fock, MP2 and CCSD(T), 2 runs (1 atoms): 8 to 141 s each on 16 vCPUs (AMD EPYC).", "all-electron runs of the pair at each distance in PySCF: a search of its configurations in r²SCAN, and then LDA, PBE0, ωB97M-V, Hartree–Fock, MP2 and CCSD(T) (2 atoms): 6,748 s on 16 vCPUs (AMD EPYC).", "a search of the pair's configurations, in all-electron Hartree–Fock in PySCF (2 atoms): 603 s on 16 vCPUs (AMD EPYC).", "all-electron runs of a free atom in PySCF, from each high-spin filling of its s and d orbitals: r²SCAN, LDA, PBE0, ωB97M-V, Hartree–Fock, MP2 and CCSD(T) (1 atoms): 102 s on 16 vCPUs (AMD EPYC).", "all-electron r²SCAN single points without spin in PySCF, of the pair and its atoms (2 atoms): 94 s on 16 vCPUs (AMD EPYC)."]}